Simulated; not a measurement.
{"formula": "Ba5Ta4O15", "space_group": "P-3m1", "property": "the electronic and static permittivities, Born charges and optical vibrations at Γ", "method": {"name": "the dielectric response, starting from the crystal as relaxed in RPBE", "program": "our DFT code", "run_in": "RPBE", "as_run": ["Our DFT code calculated the response to a field and the vibrations at Γ by perturbation theory in RPBE, for the relaxed crystal."], "by_quantity": ["birefringence: RPBE, of the electrons alone, at long wavelengths; in size", "refractive index: RPBE, of the electrons alone, at long wavelengths"], "in_general": "Perturbation theory gives the electronic permittivity and, except in most magnets, the Born charges. Where it can't take the ground state's functional, another stands in. Harmonic vibrations give the ions' part. Against measurements, r²SCAN's electronic permittivity was typically 5% off (HSE06's 2%), at worst 31% high or 66% low, and the top frequency 3%. Across 120 crystals, r²SCAN's static permittivity was typically 4% off below 20, and 21% above. Our DFT code gives the electrons' response and force constants. A repeat uses VASP. Our own scripts take slopes where runs give only forces or Berry phases, impose symmetry and sum rules, find the modes, and apply Gonze and Lee's formulas."}, "notes": ["Our DFT code calculated the response to a field and the vibrations at Γ by perturbation theory in RPBE, for the relaxed crystal."], "values": {"electronic_permittivity": 4.61, "static_permittivity": 96.9, "refractive_index": 2.147, "birefringence": 0.124, "lowest_optical_vibration_at_Γ_in_cm⁻¹": 46, "highest_vibration_at_Γ_without_the_longitudinal_shift_in_cm⁻¹": 815, "highest_vibration_at_Γ_with_the_longitudinal_shift_in_cm⁻¹": 820}, "structure": {"cell": {"a": 5.895, "c": 12.11}, "sites": [["Ba", "1a", 0, 0, 0], ["Ba", "2d", "1/3", "2/3", 0.2105], ["Ba", "2d", "1/3", "2/3", 0.5675], ["Ta", "2c", 0, 0, 0.312], ["Ta", "2d", "1/3", "2/3", 0.897], ["O", "3e", 0.5, 0, 0], ["O", "6i", 0.162, 0.838, 0.3839], ["O", "6i", 0.1698, 0.8302, 0.8108]], "relaxed_in": "RPBE", "starting_structure": "a measured one from the Crystallography Open Database"}, "notes_on_the_results": {"notes": ["Electronic permittivity ε∞, with the ions held: 4.79 in the plane of a and b and 4.26 along c, with a mean of 4.61. Well below the gap and above the vibrations, the mean gives a refractive index of 2.147, and the birefringence is 0.124, with the lower index for a field along c.", "Born charges in e, as means over directions, with their range over an element's sites: Ba +2.65 to +3.15, Ta +5.66 to +6.98, O −2.94 to −2.38.", "Static permittivity, with the ions free and the cell held: 132 in the plane of a and b and 27.6 along c, with a mean of 96.9. Of the 92.3 that the ions add to the mean, 40.1 comes from the vibration at 46 cm⁻¹ (kinetic energy 70% Ba, 17% O and 13% Ta), 26.2 from that at 99 cm⁻¹ (54% Ba and 45% O) and 8.10 from that at 148 cm⁻¹ (61% Ta, 27% O and 12% Ba). The polar vibrations' mean frequency, weighted by what each adds and taken over inverse squares, is 62 cm⁻¹.", "Optical vibrations at Γ, without the longitudinal shift, run from 46 to 815 cm⁻¹, and number 69. The lowest one's kinetic energy is 70% Ba, 17% O and 13% Ta, and the highest one's 98% O. With the field that a long polar wave brings, the highest frequency in any direction is 820 cm⁻¹."]}, "run_times": {"this_calculation": ["Our DFT code, RPBE DFPT Γ-point phonons, permittivity and Born charges with their ground state (24 atoms, 36 k-points, further k-points of its own for the field's response): 27 s on 16 vCPUs (AMD EPYC).", "Our DFT code, RPBE DFPT Γ-point phonons with their ground state (24 atoms, 108 k-points): 43 s on 16 vCPUs (AMD EPYC).", "Together these used 19 vCPU-minutes."]}}